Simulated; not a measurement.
{"formula": "VMoO5", "space_group": "P4/n", "property": "a U for most anions' p and metals' d shells, and the gap", "method": {"name": "ACBN0, starting from the crystal as relaxed in r²SCAN+U+rVV10 (U = 1 eV on V and 2.7 eV on Mo)", "program": "Octopus 16.4; Quantum ESPRESSO 7.5", "run_in": "PBEsol+U by ACBN0", "as_run": ["Octopus calculated a U, less its J, for each shell below, from its own orbitals and occupations by ACBN0, self-consistently in PBEsol, starting from the ground state's magnetic order, without spin–orbit coupling and with no atom moved."], "by_quantity": ["band gap: PBEsol with ACBN0's U's"], "in_general": "ACBN0 gives most anions' p shells and most metals' filled or filling d shells a U, from their Hartree–Fock energy, self-consistently in PBEsol without spin–orbit coupling. Its orbitals aren't orthogonalised, which can change gaps by 1 eV. A magnet starts from its ground state's order, and its orbitals' states aren't searched. On 67 crystals, four magnetic, our tests missed measured gaps by 0.5 eV on average, and by up to 2.4. Octopus calculates the U's and the bands, and Quantum ESPRESSO checks the gap with the same U's. Our own scripts read the gaps from them.", "caveats": ["These electrons may settle in several states, and Octopus can't search for the lowest, so the gap may be that of a higher one."]}, "notes": ["Octopus calculated a U, less its J, for each shell below, from its own orbitals and occupations by ACBN0, self-consistently in PBEsol, starting from the ground state's magnetic order, without spin–orbit coupling and with no atom moved.", "The band edges were sought on the k-mesh, and at the ground state's own edges and nearest valleys.", "These electrons may settle in several states, and Octopus can't search for the lowest, so the gap may be that of a higher one."], "values": {"band_gap_by_ACBN0_in_eV": 0.67, "mean_U_of_the_most_electronegative_anion's_p_shell_by_ACBN0_in_eV": 7.9}, "structure": {"origin_choice": 2, "cell": {"a": 6.552, "c": 4.127}, "sites": [["V", "2c", 0.25, 0.25, 0.3434], ["Mo", "2a", 0.25, 0.75, 0], ["O", "2c", 0.25, 0.25, 0.7325], ["O", "8g", 0.0367, 0.6911, 0.7563]], "relaxed_in": "r²SCAN+U+rVV10 (U = 1 eV on V and 2.7 eV on Mo)", "starting_structure": "a measured one from the Crystallography Open Database"}, "notes_on_the_results": {"notes": ["Hubbard U: Mo 4d 0.68, V 3d 0.30, O1 2p 7.78 and O2 2p 7.98 eV. No other shell gets one. A state counts towards a U by its share on that shell, so the U is smaller, often by half, where the shell's band mixes with another.", "Band gap: those U's give 0.67 eV (Quantum ESPRESSO, which checks it, gives 0.69 eV). In plain PBEsol, on the same structure, the gap is 0.61 eV.", "Moments in those shells, with the ground state's in atomic spheres after them: V 3d 0.87 (0.67) μB."]}, "run_times": {"this_calculation": ["Octopus, PBEsol ACBN0 self-consistent DFT+U ground state with a second run without U (14 atoms, 16 k-points, 24×40×40 real-space grid, spin-polarised): 23 min on 16 vCPUs (AMD EPYC)."]}}